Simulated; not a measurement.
{"formula": "Mn6Ni16As7", "space_group": "Fm-3m", "property": "orbital make-up of the electronic states", "method": {"name": "r²SCAN, with Löwdin's projections of the states", "program": "our DFT code", "known_error": "In our tests on 61 crystals, our DFT code and VASP agreed within 0.05 eV on a centre and 1 point on a share nine times in ten, but another choice of orbitals often changes a share by 10 to 60% of itself, and typically moves a centre by 0.1 eV, or by 0.3 for an early metal's d and 0.7 for a metal's p."}, "notes": ["Our DFT code projects the states on free atoms' orbitals, made orthogonal by Löwdin's method, and our own script averages over energy, so counts and shares are approximate.", "A shell's centre is the mean energy of the middle 80% of its filled states, over all its element's atoms, and its marks are the means around their 10% and 90% points. Its count includes its share of the bonds, so a formally empty shell has one too.", "Energies are from the Fermi level, and states are counted down to −12 eV, or −17 for As 4s and As 4p. A shell may have gaps between its marks, so its centre is a mean and needn't be a level. Weight in a distant band can pull a mark far out, and the centre too.", "Densities of states are of both spins, and are converged to about 5%, except beside narrow peaks and in dips. Those at the Fermi level are averaged over about 0.1 eV, so beside a steep edge they take in its tail.", "The rest of the states lies in shells that aren't named, such as most elements' outer s, or in no orbital, as between the atoms. Most metals' empty p shells aren't projected on, so their neighbours' counts and shares take in part of that weight.", "The remaining notes are on the crystal's structure and ground state.", "r²SCAN can give a metal moments that are too large, or that the real one lacks, and can choose the wrong order."], "caution": "The crystal's structure or ground state is in some doubt; see the notes after the results.", "values": {"filled_shells": {"Mn 3d": {"electrons_per_atom": 5.6, "centre_eV": -2.89, "lower_mark_eV": -4.5, "upper_mark_eV": -1.2}, "Ni 3d": {"electrons_per_atom": 8.9, "centre_eV": -2.2, "lower_mark_eV": -4.2, "upper_mark_eV": -0.9}, "As 4s": {"electrons_per_atom": 1.6, "centre_eV": -13.06, "lower_mark_eV": -13.9, "upper_mark_eV": -8.3}, "As 4p": {"electrons_per_atom": 3.9, "centre_eV": -5.63, "lower_mark_eV": -7.5, "upper_mark_eV": -1.9}}, "states_at_the_fermi_level_per_eV_per_atom": 0.42, "mean_states_per_eV_per_atom_in_ranges_from_the_fermi_level": {"−1.5 to 0 eV": 1.14, "−0.3 to 0 eV": 0.56, "0 to 0.3 eV": 0.33, "0 to 1.5 eV": 0.41}, "shares_at_the_fermi_level_percent": {"Ni 3d": 59, "Mn 3d": 14, "As 4p": 13, "As 4s": 2, "the rest": 13}, "states_at_the_fermi_level_per_eV_per_atom_of_its_element": {"Mn 3d": 0.29, "Ni 3d": 0.45, "As 4s": 0.03, "As 4p": 0.22}}, "structure": {"cell": {"a": 11.264}, "sites": [["Mn", "24e", 0.3138, 0, 0], ["Ni", "32f", 0.1178, 0.1178, 0.1178], ["Ni", "32f", 0.3343, 0.3343, 0.3343], ["As", "4a", 0, 0, 0], ["As", "24d", 0, 0.25, 0.25]], "relaxed_in": "r²SCAN", "starting_structure": "a measured one from the Crystallography Open Database"}, "ground_state": {"method": "r²SCAN", "program": "our DFT code", "energy_above_hull_meV_per_atom": 4, "magnetic_order": "ferromagnetic", "kind_of_order_is_decided_in_this_method": false}, "notes_on_the_results": {"notes": ["Within 1.5 eV of the Fermi level the density of states, per eV and atom and averaged over about 0.1 eV, is highest (2.33) at the lower end of that range. Within 1.5 eV of the Fermi level it is lowest (0.23) at +1.45 eV.", "The remaining notes are on the crystal's structure and ground state.", "The magnetic order is undecided, since the lowest states are too close to rank with confidence."]}, "run_times": {"this_property": ["Our DFT code, r²SCAN single point with density of states (29 atoms, 6×6×6 k-mesh, 10×10×10 k-mesh for the density of states, spin-polarised): 2.1 min on 16 vCPUs (AMD EPYC)."]}}